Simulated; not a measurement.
{"formula": "Li3ErSb2", "space_group": "P-3m1", "property": "plasma frequency and Fermi velocity", "method": {"name": "r²SCAN", "program": "Our DFT code and BoltzTraP2 26.3.1", "known_error": "In our tests on 28 metals, its plasma frequencies missed the measured ones by 13% in the median and were mostly too high, most of all in the magnets Fe and FeSn, at 1.7 and 2.6 times the measured."}, "notes": ["The remaining notes are on the crystal's structure and ground state.", "Er is calculated as trivalent, with its 4f electrons held in the core, so their moment and levels are left out. Its PAW file is pslibrary's, regenerated with an added f projector that was set by agreement with VASP.", "The ground state's values with spin–orbit coupling are our DFT code's without it, plus the changes that VASP finds in r²SCAN, since our DFT code can't add it with our PAW files that hold 4f electrons in the core."], "caution": "Some of these results are doubtful; see the notes after them.", "values": {"plasma_frequency_eV": null, "rms_fermi_velocity_1e5_m_per_s": null, "resistivity_times_mean_free_path_1e-16_ohm_m2": null}, "structure": {"cell": {"a": 4.513, "c": 7.129}, "sites": [["Li", "1a", 0, 0, 0], ["Li", "2d", "1/3", "2/3", 0.1481], ["Er", "1b", 0, 0, 0.5], ["Sb", "2d", "1/3", "2/3", 0.7459]], "relaxed_in": "r²SCAN", "starting_structure": "a calculated one, made by putting other elements into a structure from the Materials Project or the Crystallography Open Database and relaxing it with the learned potential PET-OMat"}, "ground_state": {"method": "r²SCAN", "program": "our DFT code", "energy_above_hull_meV_per_atom": 0, "magnetic_order_without_4f_moments": "none"}, "notes_on_the_results": {"notes": ["BoltzTraP2 interpolated the bands from 1410 irreducible k-points. The sums over the Fermi surface are at 300 K, without spin–orbit coupling. The plasma frequency is Drude's, unscreened. All electrons are taken to have one mean free path λ, which isn't calculated. Correlations that make electrons heavier are left out. The figures below failed a check, so they are only a guide, and aren't given as values.", "The plasma frequency is 0.17 eV in the ab plane and 0.26 along c, with a root mean square of 0.20. The root-mean-square velocity is 2.36 × 10⁵ m/s. On their own k-mesh, these sums have 0.006 states per eV and atom at the Fermi level.", "The resistivity times λ is 4000 × 10⁻¹⁶ Ω m² in the ab plane and 2100 along c, with a harmonic mean of 3100. A product of over 999 isn't given as a value, since it is only rough, and the k-mesh's noise can make it far too low.", "With under 0.02 states per eV and atom at the Fermi level the sums are unsure, since the k-meshes may miss or misjudge such small pockets of carriers. The valence and conduction bands overlap by next to nothing, if at all, so the number of carriers depends strongly on the temperature.", "A plasma frequency under 0.2 eV may be mostly the k-mesh's noise.", "The remaining notes are on the crystal's structure and ground state.", "The ground state's bands, in r²SCAN, touch or overlap only slightly, and that functional can close a real gap."]}, "run_times": {"this_property": ["Our DFT code, r²SCAN single point with band energies, 2 runs (6 atoms, 450 k-points): 16 s (bands at 80 k-points) and 17 s (bands at 211 k-points) on 4 vCPUs (Intel Xeon).", "Our DFT code, r²SCAN single point with band energies, 5 runs (6 atoms, 450 k-points): from 8 s to 18 s (both of those: bands at 320 k-points) on 16 vCPUs, summing to 63 s.", "BoltzTraP2, band interpolation and Boltzmann transport, 4 runs (6 atoms, 4 bands): from 3 s (211 irreducible k-points) to 11 s (1,410 irreducible k-points) on 4 vCPUs (AMD EPYC), summing to 24 s.", "Together these used 21 vCPU-minutes."]}}